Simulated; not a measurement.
{"material": "amorphous La₂O₃", "defect": "interstitial O", "method": "These results are calculated by density functional theory, in the hybrid HSE06 unless a key names another functional. The film is modelled by 6 periodic cells, with no surface, which were chosen from 9 for a low energy and a wide gap. First the learned potential PET-MAD-S 1.6 quenched them from the melt at about 400 K/ps, with springs to keep hot anions from pairing. r²SCAN then aged each by keeping whichever of over 100 local disturbances lowered it, and r²SCAN+rVV10 relaxed it to zero stress. Plain r²SCAN then relaxed its atoms once more. Each site is a random hollow of a cell. The film only relaxes about the defect, and isn't melted or annealed with it. The search can move the defect by a bond or more, and to another place at each charge. Our plane-wave PAW DFT code relaxed each charge at fixed volume and spin, first in r²SCAN (500 eV) from distorted starts and from the neighbouring charges' structures, and then in HSE06 (450 eV) from the best of those, at Γ. Spin–orbit coupling and zero-point motion are left out. Charged cells have Kumagai and Oba's correction, and vertical levels that of Gake et al., both in our own code, with the film's dielectric constants from perturbation theory in r²SCAN, at Γ in one to three of its cells.", "known_error": "In our tests, mostly on vacancies, H and main-group guests in oxides and nitrides, a site's thermodynamic level in HSE06 moved by 0.05 eV in VASP at the same structures (root mean square), by 0.2 in a cell four times as large, and by 0.2 with 60% more starts, which moved a mean of six sites by 0.1. Most hardly moved, and a few by 1 eV or more. Those starts moved HSE06's vertical levels by 0.4 eV, and formation energies in both HSE06 and r²SCAN by 0.2, apart from two sites in Si₃N₄. Where we compared them, HSE06's gaps of such cells lay from about 1.5 eV under measured ones (SiO₂ and AlN) to about 1 over (Nb₂O₅), so whether a level near an edge is in a real film's gap isn't settled.", "check_against_measurements": "In HSE06, eleven vertical levels in amorphous oxides were 0.9 eV from measured absorption, photoemission and detrapping energies (root mean square), which misses our bar of 0.6, though an absorption also has the attraction that these leave out. The error in a change was 1.2 eV, against 2.1 for predicting none. HSE06's thermodynamic levels in two silicate glasses failed against redox potentials in melts: under 80% of pairs were in order, and changes were worse than predicting none. A melt compensates each charge and these cells don't, and the errors follow the defect's charge, by about 1 eV for each unit.", "definitions": "A level is the Fermi level at which two relaxed charges are equal in energy, whatever barrier lies between them. A vertical level keeps the atoms of its first charge, and has no attraction between electron and hole. Each method's edges are its own highest filled and lowest empty levels of the same cell with nothing added. They can be tail states, and they and the film's own traps can lie on the miscoordinated atoms that a fast quench leaves. U is the level at which a charge gains an electron less that at which it loses one. It is given only at sites where every carrier is on or beside the defect, so its mean needn't be the difference of the mean levels. A carrier counts as spread if under about half of it lies in a sphere of 15 atoms' volume. So small a cell can't hold a shallow, hydrogen-like state. A state with no unpaired electron is spin-restricted. Each method has its own state of each charge, which is the lowest that it found, except that one with a spread carrier has to be 0.7 eV lower to count, and one with a carrier trapped elsewhere 0.5 eV. Charges that weren't tried can be lower, as the film itself can trap further carriers. A bond is any contact within 0.45 Å of the covalent radii's sum that no third atom bridges at over 80°. Formation energies have the Fermi level at the method's own valence edge, and exchange atoms with O₂ molecules. They leave out what the glass itself gained, where undoing the defect shows a gain. An atom's spin or share is that in its Voronoi cell.", "charges_tried": ["+1", "0", "−1", "−2"], "site": "3 of 6", "place_angstrom": [4.86, 12.13, 8.81], "the_host_cells_atoms_by_number_of_bonds_in_r2scan": {"La": {"5": 4, "6": 26, "7": 11, "8": 1}, "O": {"3": 3, "4": 49, "5": 10, "6": 1}}, "structure_before_relaxing_made_from_the_r2scan_host": {"lattice_angstrom": [[12.016, 0.162, -0.108], [0.164, 12.496, -0.089], [-0.107, -0.09, 12.37]], "positions_angstrom": {"La1": [8.09, 1.04, 2.44], "La2": [10.42, 8.41, 5.29], "La3": [-0.1, 2.39, 2.33], "La4": [3.98, 11.62, 10.92], "La5": [6.99, 3.82, 8.95], "La6": [6.84, 1.63, 11.67], "La7": [10.46, 0.33, 5.22], "La8": [6.87, 6.96, 11.58], "La9": [8.24, 8.17, 2.29], "La10": [6.95, 2.65, 5.37], "La11": [9.88, 7.03, 9.17], "La12": [1.73, 8.96, 7.64], "La13": [0.61, 5.46, 6.5], "La14": [4.09, 5.59, 7.23], "La15": [5.44, 10.59, 2.0], "La16": [4.31, 4.54, 11.42], "La17": [10.5, 10.83, 1.85], "La18": [5.06, 8.24, 4.88], "La19": [2.74, 5.06, 3.24], "La20": [1.53, 2.1, 5.25], "La21": [10.28, 0.56, 11.14], "La22": [1.36, 2.12, 11.33], "La23": [0.82, 9.83, 11.17], "La24": [10.09, 4.97, 3.71], "La25": [1.81, 8.53, 3.94], "La26": [10.39, 3.1, 8.25], "La27": [7.29, 0.26, 8.06], "La28": [10.23, 10.38, 8.37], "La29": [7.69, 10.49, 11.68], "La30": [0.91, -0.04, 8.38], "La31": [6.61, 9.13, 8.41], "La32": [4.17, 1.62, 1.96], "La33": [3.94, 2.12, 8.11], "La34": [3.46, 7.8, 0.71], "La35": [1.84, 11.6, 1.88], "La36": [6.62, 4.45, 1.97], "La37": [7.77, 6.21, 6.21], "La38": [7.89, 10.69, 4.97], "La39": [4.38, 11.75, 5.57], "La40": [9.56, 4.2, 12.11], "La41": [11.58, 7.22, 1.03], "La42": [1.01, 6.06, 10.17], "O43": [9.82, 9.05, 0.65], "O44": [1.26, 7.61, 11.94], "O45": [11.86, 8.51, 9.18], "O46": [8.92, 2.59, 10.29], "O47": [5.72, 7.41, 7.06], "O48": [6.34, 10.86, 6.94], "O49": [0.58, 9.56, 2.28], "O50": [10.22, 6.06, 5.81], "O51": [6.15, 2.35, 3.12], "O52": [3.91, 8.79, 2.81], "O53": [0.32, 0.38, 3.64], "O54": [2.62, 3.73, 6.58], "O55": [11.26, 2.4, 12.38], "O56": [11.62, 11.53, 9.78], "O57": [3.37, 6.47, 4.98], "O58": [8.02, 0.51, 4.67], "O59": [4.53, 4.22, 9.1], "O60": [2.13, 6.62, 8.14], "O61": [2.72, 0.95, 9.76], "O62": [5.93, 1.59, 9.54], "O63": [8.09, 8.43, 10.17], "O64": [5.25, 2.86, 0.33], "O65": [6.81, 4.64, 11.18], "O66": [5.87, 10.48, 10.16], "O67": [5.72, 10.38, 4.26], "O68": [11.59, 5.16, 8.44], "O69": [8.32, 2.35, 7.31], "O70": [7.88, 10.73, 2.4], "O71": [11.08, 4.86, 1.6], "O72": [0.34, 4.13, 4.52], "O73": [11.8, 1.82, 9.55], "O74": [8.12, 6.11, 1.14], "O75": [1.67, 6.81, 2.33], "O76": [3.26, 9.58, 5.79], "O77": [7.74, 4.77, 4.2], "O78": [6.17, 4.46, 6.73], "O79": [0.59, 7.74, 5.82], "O80": [8.89, 12.37, 12.69], "O81": [10.71, 6.13, 11.22], "O82": [5.46, 1.21, 6.56], "O83": [3.86, 12.18, 3.16], "O84": [8.54, 5.4, 8.36], "O85": [1.99, 4.29, 11.29], "O86": [2.57, 0.61, 6.73], "O87": [9.27, 11.73, 6.82], "O88": [14.35, 10.63, 9.37], "O89": [2.57, 0.74, 0.43], "O90": [5.75, -0.14, 0.42], "O91": [3.02, 10.16, 12.54], "O92": [4.43, 5.47, 1.65], "O93": [7.6, 8.12, 4.58], "O94": [12.02, 11.83, 0.25], "O95": [8.65, 11.66, 9.81], "O96": [4.6, 6.82, 11.29], "O97": [10.21, 10.54, 4.2], "O98": [9.96, 2.22, 3.42], "O99": [6.44, 8.77, 0.72], "O100": [10.35, 7.37, 3.17], "O101": [0.09, 10.6, 7.09], "O102": [2.34, 2.74, 2.95], "O103": [8.15, 2.97, 0.99], "O104": [11.69, 1.76, 6.62], "O105": [8.92, 8.48, 7.31], "O106": [4.86, 12.13, 8.81]}}, "gap_in_hse06_ev": 4.67, "gap_in_r2scan_ev": 3.67, "levels": [{"charges": "+1/0", "above_valence_edge_in_hse06_ev": 1.17, "below_conduction_edge_in_hse06_ev": 3.5, "above_valence_edge_in_r2scan_ev": 0.49}, {"charges": "0/−1", "above_valence_edge_in_hse06_ev": 1.93, "below_conduction_edge_in_hse06_ev": 2.73, "above_valence_edge_in_r2scan_ev": 0.98}, {"charges": "−1/−2", "above_valence_edge_in_hse06_ev": 1.29, "below_conduction_edge_in_hse06_ev": 3.37, "above_valence_edge_in_r2scan_ev": 0.62}, {"charges": "0/−2", "above_valence_edge_in_hse06_ev": 1.61, "below_conduction_edge_in_hse06_ev": 3.05, "above_valence_edge_in_r2scan_ev": 0.8}], "vertical_levels": [{"from_charge": "+1", "to_charge": "0", "above_valence_edge_in_hse06_ev": 2.82, "below_conduction_edge_in_hse06_ev": 1.84}, {"from_charge": "0", "to_charge": "+1", "above_valence_edge_in_hse06_ev": -0.16, "below_conduction_edge_in_hse06_ev": 4.83, "notes_on_hse06": ["Here it lies within the valence band."]}, {"from_charge": "−1", "to_charge": "−2", "above_valence_edge_in_hse06_ev": 2.98, "below_conduction_edge_in_hse06_ev": 1.68}, {"from_charge": "−2", "to_charge": "−1", "above_valence_edge_in_hse06_ev": 0.06, "below_conduction_edge_in_hse06_ev": 4.6}], "u_by_charge_in_hse06_ev": {"0": 0.77, "−1": -0.64}, "states_in_hse06": [{"charge": "+1", "unpaired_electrons": 1, "carriers": "on or beside the defect", "lowest_of_the_charges_tried_at_fermi_levels": "below 1.17 eV", "formation_energy_in_hse06_ev": -1.32, "formation_energy_in_r2scan_ev": -0.75, "correction_included_in_hse06_ev": 0.09, "bonds_of_the_added_O": "La at 2.44, La at 2.47, La at 2.52, La at 2.77 Å", "O_atoms_that_moved_over_1.2_angstrom_and_may_have_moved_the_defect": 4, "new_bonds_between_anions": ["O51–O90 at 1.46 Å"], "atoms_with_most_spin": [{"atom": "O53", "spin": 0.66, "from_the_added_atom_angstrom": 6.3, "bonds": "La at 2.57, La at 2.63, La at 2.63, La at 2.63 Å"}, {"atom": "O98", "spin": 0.33, "from_the_added_atom_angstrom": 5.6, "bonds": "La at 2.32, La at 2.46, La at 2.61, La at 2.69 Å"}], "other_minima": [{"uncorrected_energy_over_this_in_hse06_ev": 0.19, "unpaired_electrons": 1}], "unpaired_electrons_tried_in_either_method": [1, 3], "starts": {"HSE06": 2, "r²SCAN": 32}, "largest_force_ev_per_angstrom": 0.034, "relaxed_positions_of_atoms_that_moved_over_0.15_angstrom": {"La1": [8.18, 0.88, 2.41], "La3": [0.08, 2.38, 2.18], "La4": [4.1, 11.52, 10.7], "La7": [10.54, 0.04, 5.33], "La19": [3.08, 5.13, 3.22], "La20": [1.45, 2.22, 5.38], "La24": [10.11, 5.12, 3.71], "La27": [7.21, 0.15, 8.14], "La32": [3.94, 1.76, 2.07], "O51": [5.18, 3.2, 3.66], "O53": [0.49, 0.39, 3.75], "O58": [8.19, 0.64, 4.67], "O66": [5.96, 10.52, 9.97], "O69": [8.23, 2.27, 7.45], "O70": [7.82, 10.93, 2.4], "O72": [-0.01, 3.96, 4.77], "O74": [8.08, 6.17, 1.28], "O77": [7.87, 4.58, 4.27], "O80": [8.78, 12.38, 12.55], "O87": [9.15, 11.6, 6.8], "O89": [1.96, 1.26, 0.9], "O90": [6.14, 2.22, 3.16], "O91": [3.02, 10.29, 12.45], "O92": [4.58, 5.64, 1.55], "O94": [12.04, 11.69, 0.16], "O97": [10.1, 10.44, 4.16], "O98": [10.45, 0.89, 2.87], "O101": [0.01, 10.68, 6.98], "O102": [2.24, 2.96, 3.15], "O103": [8.21, 2.92, 1.13], "O106": [5.72, 12.19, 12.51]}}, {"charge": "0", "unpaired_electrons": 0, "carriers": "on or beside the defect", "lowest_of_the_charges_tried_at_fermi_levels": "above 1.17 eV and below 1.61 eV", "formation_energy_in_hse06_ev": -0.16, "formation_energy_in_r2scan_ev": -0.27, "bonds_of_the_added_O": "La at 2.44, La at 2.48, La at 2.51, La at 2.71 Å", "O_atoms_that_moved_over_1.2_angstrom_and_may_have_moved_the_defect": 4, "new_bonds_between_anions": ["O51–O90 at 1.45 Å"], "other_minima": [{"uncorrected_energy_over_this_in_hse06_ev": 0.09, "unpaired_electrons": 0}, {"uncorrected_energy_over_this_in_hse06_ev": 0.36, "unpaired_electrons": 0}], "unpaired_electrons_tried_in_either_method": [0, 2], "starts": {"HSE06": 5, "r²SCAN": 28}, "largest_force_ev_per_angstrom": 0.009, "relaxed_positions_of_atoms_that_moved_over_0.15_angstrom": {"La1": [8.07, 0.88, 2.37], "La3": [0.01, 2.24, 2.24], "La4": [4.07, 11.49, 10.74], "La7": [10.61, 0.11, 5.17], "La19": [3.09, 5.14, 3.21], "La32": [3.91, 1.79, 2.06], "O49": [0.61, 9.65, 2.45], "O51": [5.15, 3.28, 3.64], "O53": [0.71, 0.43, 3.85], "O58": [8.1, 0.64, 4.66], "O66": [5.89, 10.41, 10.03], "O70": [7.85, 10.88, 2.37], "O72": [-0.05, 3.89, 4.82], "O77": [7.87, 4.61, 4.24], "O80": [8.73, 12.39, 12.49], "O89": [1.94, 1.22, 0.93], "O90": [6.09, 2.29, 3.15], "O92": [4.57, 5.65, 1.52], "O95": [8.67, 11.56, 9.7], "O98": [10.24, 0.92, 2.79], "O102": [2.21, 3.01, 3.12], "O104": [11.64, 1.61, 6.67], "O106": [5.74, 12.17, 12.48]}}, {"charge": "−1", "unpaired_electrons": 1, "carriers": "on or beside the defect", "formation_energy_in_hse06_ev": 1.77, "formation_energy_in_r2scan_ev": 0.72, "correction_included_in_hse06_ev": 0.0, "bonds_of_the_added_O": "La at 2.43, La at 2.49, La at 2.50, La at 2.56 Å", "O_atoms_that_moved_over_1.2_angstrom_and_may_have_moved_the_defect": 3, "atoms_with_most_spin": [{"atom": "O51", "spin": 0.6, "from_the_added_atom_angstrom": 5.4, "bonds": "La at 2.47, La at 2.50, La at 2.54, La at 2.61 Å"}, {"atom": "O90", "spin": 0.36, "from_the_added_atom_angstrom": 3.8, "bonds": "La at 2.30, La at 2.45, La at 2.46, La at 2.53 Å"}], "other_minima": [{"uncorrected_energy_over_this_in_hse06_ev": 2.25, "unpaired_electrons": 1, "carriers": "some trapped elsewhere in the film"}], "unpaired_electrons_tried_in_either_method": [1], "starts": {"HSE06": 2, "r²SCAN": 29}, "largest_force_ev_per_angstrom": 0.028, "relaxed_positions_of_atoms_that_moved_over_0.15_angstrom": {"La1": [8.3, 1.08, 2.41], "La3": [0.07, 2.38, 2.26], "La4": [4.06, 11.46, 10.76], "La19": [3.08, 5.11, 3.27], "La31": [6.73, 9.1, 8.31], "La32": [4.02, 1.8, 2.18], "O51": [4.97, 3.59, 3.72], "O64": [5.11, 2.82, 0.37], "O66": [5.86, 10.33, 10.03], "O72": [0.19, 4.07, 4.78], "O89": [2.06, 1.18, 0.92], "O90": [6.31, 2.09, 2.99], "O92": [4.53, 5.63, 1.5], "O98": [10.09, 2.19, 3.34], "O102": [2.23, 2.95, 3.14], "O106": [5.81, 12.07, 12.42]}}, {"charge": "−2", "unpaired_electrons": 0, "lowest_of_the_charges_tried_at_fermi_levels": "above 1.61 eV", "formation_energy_in_hse06_ev": 3.07, "formation_energy_in_r2scan_ev": 1.34, "correction_included_in_hse06_ev": 0.13, "bonds_of_the_added_O": "La at 2.43, La at 2.45, La at 2.49, La at 2.52 Å", "O_atoms_that_moved_over_1.2_angstrom_and_may_have_moved_the_defect": 3, "unpaired_electrons_tried_in_either_method": [0], "starts": {"HSE06": 2, "r²SCAN": 16}, "largest_force_ev_per_angstrom": 0.02, "relaxed_positions_of_atoms_that_moved_over_0.15_angstrom": {"La1": [8.39, 1.07, 2.41], "La3": [0.09, 2.39, 2.27], "La4": [4.07, 11.44, 10.74], "La6": [6.71, 1.6, 11.76], "La10": [6.72, 2.68, 5.2], "La19": [3.1, 5.09, 3.32], "La20": [1.49, 2.21, 5.38], "La31": [6.75, 9.09, 8.29], "La32": [4.1, 1.85, 2.28], "O51": [4.94, 3.81, 3.73], "O54": [2.58, 3.77, 6.73], "O57": [3.41, 6.62, 5.05], "O58": [8.16, 0.57, 4.69], "O64": [5.09, 2.83, 0.39], "O66": [5.85, 10.28, 10.02], "O72": [0.23, 4.12, 4.78], "O74": [7.97, 6.13, 1.15], "O77": [7.84, 4.65, 4.23], "O80": [8.79, 12.37, 12.55], "O89": [2.1, 1.2, 0.94], "O90": [6.39, 1.83, 2.87], "O91": [2.96, 10.3, 12.47], "O92": [4.51, 5.66, 1.44], "O95": [8.63, 11.56, 9.69], "O98": [10.14, 2.31, 3.4], "O102": [2.23, 2.92, 3.2], "O106": [5.81, 12.03, 12.36]}}]}